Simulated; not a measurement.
{"series": "Ions by the loss of OMe from SiHₙ(OMe)2, in the gas", "what_changes": "the number of H ligands, n", "about": "These values are gathered from the members' own records, and the series may have further members that aren't given here. A pair of members is compared in the methods that have both. The methods disagree on it if two put it in opposite orders, each by more than any stated margin, and it's otherwise too close to tell if one is within that margin. Signs are counted likewise. A percentage is null where the mean size is within the margin. Agreement between methods doesn't show that they're right.", "quantities": [{"quantity": "the threshold at 0 K of dissociative attachment, with the electron on what is lost, in eV", "methods_and_checks": ["A threshold is the least energy that an electron has to bring for the parts at rest, with no barrier or resonance calculated, and a negative one means that the step gives out energy. Single points in PySCF, in a triple-zeta basis with diffuse functions (quadruple zeta for CCSD(T)), on ωB97X-D3(BJ) structures, with a shared spin–orbit shift and, unless the value is vertical, zero-point energy. A member may never have been made. Each ion has the lowest form that any start reached. Other isomers weren't searched for, and may lie lower. Thresholds of attachment aren't checked against measurements."], "members": [{"member": "e⁻ + Si(OMe)2 → Si(OMe) + OCH3⁻", "ωB97M-V": 3.34, "PBE0-D3(BJ)": 3.16, "r²SCAN-D4": 3.14, "B2GP-PLYP-D3(BJ)": 3.27, "CCSD(T)": 3.29}, {"member": "e⁻ + SiH(OMe)2 → SiH(OMe) + OCH3⁻", "ωB97M-V": 1.68, "PBE0-D3(BJ)": 1.92, "r²SCAN-D4": 2.02, "B2GP-PLYP-D3(BJ)": 1.89, "CCSD(T)": 1.79}, {"member": "e⁻ + SiH2(OMe)2 → SiH2(OMe) + OCH3⁻", "ωB97M-V": 3.56, "PBE0-D3(BJ)": 3.35, "r²SCAN-D4": 3.29, "B2GP-PLYP-D3(BJ)": 3.52, "CCSD(T)": 3.57}], "agreement": {"margin": 0.05, "all methods": {"on_each_member's_sign": {"agree": 3, "disagree": 0}, "on_each_pair's_order": {"agree": 3, "disagree": 0}}, "PBE0-D3(BJ) against ωB97M-V": {"on_each_member's_sign": {"agree": 3, "disagree": 0}, "on_each_pair's_order": {"agree": 3, "disagree": 0}, "mean_difference": -0.05, "mean_absolute_difference_as_percent_of_the_mean_size": 7.3, "mean_absolute_difference_in_changes_between_members_as_percent_of_their_mean_size": 23.9}, "r²SCAN-D4 against ωB97M-V": {"on_each_member's_sign": {"agree": 3, "disagree": 0}, "on_each_pair's_order": {"agree": 3, "disagree": 0}, "mean_difference": -0.0433, "mean_absolute_difference_as_percent_of_the_mean_size": 9.4, "mean_absolute_difference_in_changes_between_members_as_percent_of_their_mean_size": 32.4}, "B2GP-PLYP-D3(BJ) against ωB97M-V": {"on_each_member's_sign": {"agree": 3, "disagree": 0}, "on_each_pair's_order": {"agree": 3, "disagree": 0}, "mean_difference": 0.0333, "mean_absolute_difference_as_percent_of_the_mean_size": 3.7, "mean_absolute_difference_in_changes_between_members_as_percent_of_their_mean_size": 14.9}, "CCSD(T) against ωB97M-V": {"on_each_member's_sign": {"agree": 3, "disagree": 0}, "on_each_pair's_order": {"agree": 3, "disagree": 0}, "mean_difference": 0.0233, "mean_absolute_difference_as_percent_of_the_mean_size": 2.0, "mean_absolute_difference_in_changes_between_members_as_percent_of_their_mean_size": 8.5}}}, {"quantity": "the threshold at 0 K of dissociative ionisation, in eV", "methods_and_checks": ["A threshold is the least energy that an electron has to bring for the parts at rest, with no barrier or resonance calculated, and a negative one means that the step gives out energy. Single points in PySCF, in a triple-zeta basis with diffuse functions (quadruple zeta for CCSD(T)), on ωB97X-D3(BJ) structures, with a shared spin–orbit shift and, unless the value is vertical, zero-point energy. A member may never have been made. Each ion has the lowest form that any start reached. Other isomers weren't searched for, and may lie lower. The check that follows covers only the members that are marked as within it. On 16 measured thresholds of dissociative ionisation (of halomethanes, three hydrides and three carbonyls), ωB97M-V is off by a mean of 0.25 eV (2.1%), which passes the limit of 3% that was set beforehand, as do its trends."], "members": [{"member": "e⁻ + Si(OMe)2 → Si(OMe)⁺ + OCH3 + 2 e⁻", "ωB97M-V": 10.83, "PBE0-D3(BJ)": 10.89, "r²SCAN-D4": 10.9, "B2GP-PLYP-D3(BJ)": 10.92, "CCSD(T)": 11.04}, {"member": "e⁻ + SiH(OMe)2 → SiH(OMe)⁺ + OCH3 + 2 e⁻", "ωB97M-V": 11.57, "PBE0-D3(BJ)": 11.59, "r²SCAN-D4": 11.59, "B2GP-PLYP-D3(BJ)": 11.67, "CCSD(T)": 11.8}, {"member": "e⁻ + SiH2(OMe)2 → SiH2(OMe)⁺ + OCH3 + 2 e⁻", "ωB97M-V": 11.92, "PBE0-D3(BJ)": 11.84, "r²SCAN-D4": 11.85, "B2GP-PLYP-D3(BJ)": 11.95, "CCSD(T)": 12.08}], "agreement": {"margin": 0.05, "all methods": {"on_each_member's_sign": {"agree": 3, "disagree": 0}, "on_each_pair's_order": {"agree": 3, "disagree": 0}}, "PBE0-D3(BJ) against ωB97M-V": {"on_each_member's_sign": {"agree": 3, "disagree": 0}, "on_each_pair's_order": {"agree": 3, "disagree": 0}, "mean_difference": 0.0, "mean_absolute_difference_as_percent_of_the_mean_size": 0.5, "mean_absolute_difference_in_changes_between_members_as_percent_of_their_mean_size": 12.8}, "r²SCAN-D4 against ωB97M-V": {"on_each_member's_sign": {"agree": 3, "disagree": 0}, "on_each_pair's_order": {"agree": 3, "disagree": 0}, "mean_difference": 0.00667, "mean_absolute_difference_as_percent_of_the_mean_size": 0.5, "mean_absolute_difference_in_changes_between_members_as_percent_of_their_mean_size": 12.8}, "B2GP-PLYP-D3(BJ) against ωB97M-V": {"on_each_member's_sign": {"agree": 3, "disagree": 0}, "on_each_pair's_order": {"agree": 3, "disagree": 0}, "mean_difference": 0.0733, "mean_absolute_difference_as_percent_of_the_mean_size": 0.6, "mean_absolute_difference_in_changes_between_members_as_percent_of_their_mean_size": 6.4}, "CCSD(T) against ωB97M-V": {"on_each_member's_sign": {"agree": 3, "disagree": 0}, "on_each_pair's_order": {"agree": 3, "disagree": 0}, "mean_difference": 0.2, "mean_absolute_difference_as_percent_of_the_mean_size": 1.7, "mean_absolute_difference_in_changes_between_members_as_percent_of_their_mean_size": 6.4}}}, {"quantity": "the threshold at 0 K of dissociative attachment, with the electron on what remains, in eV", "methods_and_checks": ["A threshold is the least energy that an electron has to bring for the parts at rest, with no barrier or resonance calculated, and a negative one means that the step gives out energy. Single points in PySCF, in a triple-zeta basis with diffuse functions (quadruple zeta for CCSD(T)), on ωB97X-D3(BJ) structures, with a shared spin–orbit shift and, unless the value is vertical, zero-point energy. A member may never have been made. Each ion has the lowest form that any start reached. Other isomers weren't searched for, and may lie lower. Thresholds of attachment aren't checked against measurements."], "members": [{"member": "e⁻ + Si(OMe)2 → Si(OMe)⁻ + OCH3", "ωB97M-V": 4.44, "PBE0-D3(BJ)": 3.97, "r²SCAN-D4": 3.89, "B2GP-PLYP-D3(BJ)": 4.39, "CCSD(T)": 4.37}, {"member": "e⁻ + SiH(OMe)2 → SiH(OMe)⁻ + OCH3", "ωB97M-V": 2.87, "PBE0-D3(BJ)": 2.78, "r²SCAN-D4": 2.81, "B2GP-PLYP-D3(BJ)": 3.08, "CCSD(T)": 2.98}, {"member": "e⁻ + SiH2(OMe)2 → SiH2(OMe)⁻ + OCH3", "ωB97M-V": 3.64, "PBE0-D3(BJ)": 3.51, "r²SCAN-D4": 3.52, "B2GP-PLYP-D3(BJ)": 3.85, "CCSD(T)": 3.8}], "agreement": {"margin": 0.05, "all methods": {"on_each_member's_sign": {"agree": 3, "disagree": 0}, "on_each_pair's_order": {"agree": 3, "disagree": 0}}, "PBE0-D3(BJ) against ωB97M-V": {"on_each_member's_sign": {"agree": 3, "disagree": 0}, "on_each_pair's_order": {"agree": 3, "disagree": 0}, "mean_difference": -0.23, "mean_absolute_difference_as_percent_of_the_mean_size": 6.3, "mean_absolute_difference_in_changes_between_members_as_percent_of_their_mean_size": 24.2}, "r²SCAN-D4 against ωB97M-V": {"on_each_member's_sign": {"agree": 3, "disagree": 0}, "on_each_pair's_order": {"agree": 3, "disagree": 0}, "mean_difference": -0.243, "mean_absolute_difference_as_percent_of_the_mean_size": 6.7, "mean_absolute_difference_in_changes_between_members_as_percent_of_their_mean_size": 31.2}, "B2GP-PLYP-D3(BJ) against ωB97M-V": {"on_each_member's_sign": {"agree": 3, "disagree": 0}, "on_each_pair's_order": {"agree": 3, "disagree": 0}, "mean_difference": 0.123, "mean_absolute_difference_as_percent_of_the_mean_size": 4.3, "mean_absolute_difference_in_changes_between_members_as_percent_of_their_mean_size": 16.6}, "CCSD(T) against ωB97M-V": {"on_each_member's_sign": {"agree": 3, "disagree": 0}, "on_each_pair's_order": {"agree": 3, "disagree": 0}, "mean_difference": 0.0667, "mean_absolute_difference_as_percent_of_the_mean_size": 3.1, "mean_absolute_difference_in_changes_between_members_as_percent_of_their_mean_size": 14.6}}}]}